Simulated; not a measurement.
{"step": "CpH* → (Cp)* + H*", "abbreviations": {"CpH": "cyclopentadiene, C5H6", "Cp": "cyclopentadienyl, C5H5"}, "face": "PtSi(011)", "about": "Part of a network of reactions for the thermal atomic layer deposition of PtSi on itself. The slab was cut from the crystal at rev-vdW-DF2's lattice (a = 5.657, b = 3.626, c = 5.967 Å), and is 8.2 Å thick, with its lowest 50% of atoms held and Si outermost. In rev-vdW-DF2 it had the lowest surface energy of 37 endings of 9 low-index faces that aren't polar, each in its smallest cell, at chemical potentials midway between those of the film's equilibria with its two neighbouring solids. In rev-vdW-DF2's tests of this slab with Cl, CO and an adatom, a finer k-mesh than the energies' moved an energy of adsorption by up to 0.02 eV (1.4%), and more held layers by 0.11 eV (9.7%), where the percentages are of those energies' mean size.", "method": "Plane-wave PAW DFT in our DFT code. rev-vdW-DF2 made the structures and vibrations, from starts that learned potentials proposed, and r²SCAN+rVV10, optB88-vdW and RPBE are single points on those structures. optB88-vdW is close kin to rev-vdW-DF2, so their agreement shows little, and RPBE has no dispersion, so it binds large fragments too weakly. A star marks what is adsorbed. Each fragment is alone in its cell on a clean face, where a film that grows is crowded and rough. Energies are electronic, with no zero-point energy unless they say so. The slab is Pt48Si48, with its lowest 48 atoms held, in a cell of 1.58 nm² by 25 Å, with a dipole correction. Its k-mesh is 2×2 shifted for structures and 2×2 shifted for energies, which are extrapolated from a Gaussian smearing of 0.2 eV. Each energy had a search for lower electronic states. rev-vdW-DF2's also tested for a magnet, and the other methods have spin only where it found one. Wavenumbers are with the slab held still, so by the reduced mass the stretch of a bond to one of its atoms is too low, by up to about half where that atom is much the lighter. Reactants and products are each at their lowest found, and apart, from runs that aren't among those timed here. Free molecules and solids were relaxed in rev-vdW-DF2 too, in cells and meshes of their own, and each method has one cutoff for them and the slab. Atoms count as bonded within 1.22 times the sum of their covalent radii plus 0.1 Å, and hollows of different stacking aren't told apart.", "search": "The learned potential PET-MAD began 18 scans and 40 guesses with the bonds half made, and refined the lowest, which it also tried at 24 other places. Another learned potential climbed from 32 copies of the lowest tops. DFT tried 4 of the lowest paths, and a lower one may exist. Moves between sites and conformers are taken to be faster than the step. One calculator jumped between all these structures, which is the likely cause of any warning on its trajectory's energy.", "known_errors": ["Against 15 barriers of small molecules on Ru, Rh, Ir and NiAl, derived from measurements (three are those of functionals that match molecular beams, one of them RPBE), the mean absolute error was 0.41 eV (46% of the mean size) in rev-vdW-DF2, 0.50 (55%) in r²SCAN+rVV10, 0.35 (39%) in optB88-vdW and 0.16 (18%) in RPBE. On average rev-vdW-DF2 put the 7 from the gas 0.56 eV (77%) too low, the 5 splittings on the surface 0.29 eV (31%) too low and the 3 recombinations 0.28 eV (22%) too high. In rev-vdW-DF2, 29 differences between them of over 0.2 eV (0.87 on average) were 58% off, and 86% had the right sign. So rev-vdW-DF2 missed our pass mark (0.2 eV and 25%, with differences under 50% off and 85% right in sign). RPBE met it. Trends between faces are barely tested. No measured case had a halogen, a precursor or a large ligand, or was on Mo or a silicide.", "A random 162 steps were searched again on PET-MAD alone, about three times as hard and from another seed. In rev-vdW-DF2 its top was over 0.1 eV lower (about 14% of a typical barrier) in 24, and that much higher in 11. Only 10 of the lower ones were converged saddles that lead to the products, and those were at most 0.5 eV lower.", "As a test of the program alone, VASP made r²SCAN+rVV10 single points on the same structures for 1099 steps of smaller fragments without spin. Its barriers differed from our DFT code's by a mean 0.004 eV (0.6% of their mean size), and by at most 0.03."], "outcome": "The top is a saddle that was converged on DFT's forces, with a negative curvature along its mode. DFT relaxations from its two sides gave the structures before and after it. Those could stop at 0.05 eV/Å, so either may be a shelf and no true minimum.", "top_above_the_reactants_eV": {"rev-vdW-DF2": 1.45, "r²SCAN+rVV10": 1.56, "optB88-vdW": 1.5, "RPBE": 1.39, "range": "0.17 eV, 12% of their mean size (0.11 eV without RPBE)"}, "top_above_the_free_molecule_eV": {"rev-vdW-DF2": -0.73, "r²SCAN+rVV10": -1.02, "optB88-vdW": -0.67, "RPBE": 0.21, "range": "1.23 eV, 187% of their mean size (0.35 eV without RPBE)", "signs": "differ, but only by RPBE's"}, "reaction_energy_eV": {"rev-vdW-DF2": 0.33, "r²SCAN+rVV10": 0.27, "optB88-vdW": 0.38, "RPBE": 0.28, "range": "0.11 eV, 35% of their mean size (0.11 eV without RPBE)", "signs": "agree"}, "rates": {"about": "By transition-state theory, at kT/h over the highest in free energy of the top and the two sides, with no tunnelling, diffusion or count of equivalent paths. Where two fragments meet, a constant is per site, and is to be multiplied by both coverages. The adsorbate's atoms vibrate harmonically on a rigid slab, with imaginary modes and those under 50 cm⁻¹ raised to that, which understates the entropy of what is loosely bound.", "°C": [200, 300, 400], "forward": {"rev-vdW-DF2_zero_point_change_to_the_top_eV": -0.17, "rev-vdW-DF2_prefactor_over_the_top_at_300_°C_per_s": "1.5e+13", "log10_rate_constant_per_s": {"rev-vdW-DF2": [-0.5, 2.0, 3.7], "r²SCAN+rVV10": [-1.7, 1.0, 2.9], "optB88-vdW": [-1.0, 1.5, 3.3], "RPBE": [0.2, 2.5, 4.2], "range": [1.9, 1.5, 1.3], "range_without_RPBE": [1.2, 1.0, 0.8]}}, "backward": {"rev-vdW-DF2_zero_point_change_to_the_top_eV": -0.04, "rev-vdW-DF2_prefactor_over_the_top_at_300_°C_per_s": "1.5e+13", "log10_rate_constant_per_s": {"rev-vdW-DF2": [1.6, 3.6, 5.1], "r²SCAN+rVV10": [-0.2, 2.1, 3.8], "optB88-vdW": [1.6, 3.7, 5.1], "RPBE": [1.8, 3.8, 5.2], "range": [2.0, 1.7, 1.4], "range_without_RPBE": [1.8, 1.6, 1.3]}}, "from_the_gas": {"about": "Of an ideal gas that is trapped at every collision, and then either leaves or takes this step, on 15 sites a nm².", "collisions_per_site_and_s_at_10_Pa": [9900.0, 9000.0, 8300.0], "log10_chance_per_collision": {"rev-vdW-DF2": [0.0, 0.0, 0.0], "r²SCAN+rVV10": [0.0, 0.0, 0.0], "optB88-vdW": [0.0, 0.0, -0.1], "RPBE": [-6.5, -6.1, -5.8], "range": [6.5, 6.1, 5.8], "range_without_RPBE": [0.0, 0.0, 0.1]}}}, "in_rev-vdW-DF2": {"apart": {"CpH*": "C to 1 Si (×2)", "(Cp)*": "C to 1 Si (×2); C to 1 Pt", "H*": "H to 1 Si"}, "along_the_path": {"before": {"eV_against_the_top_on_the_structures_mesh": -0.03, "parting_C7–H8_Å": 1.18, "bonded": "C to 1 Si; C to 1 Pt"}, "top": {"eV_against_the_top_on_the_structures_mesh": 0.0, "parting_C7–H8_Å": 1.36, "bonded": "C to 1 Si; H to 1 Si; C to 1 Pt"}, "after": {"eV_against_the_top_on_the_structures_mesh": -0.95, "parting_C7–H8_Å": 3.02, "bonded": "C to 1 Si; H to 1 Si"}}, "at_the_top": {"bonds_to_the_slab_Å": {"C1–Si(s)": [1.93], "H8–Si(s)": [1.68], "C10–Pt(s)": [2.35]}, "own_bonds_Å": {"C1–C3": 1.48, "C3–C5": 1.36, "C5–C7": 1.46, "C7–H8": 1.36, "C1–C10": 1.53, "C7–C10": 1.48}, "bader_charge_e": -0.78, "bader_charges_e": {"C1": -0.58, "C3": -0.04, "C5": -0.02, "C7": -0.02, "C10": -0.11}, "work_function_eV": {"clean": 5.07, "with_it": 4.53}, "d_band_centre_of_the_bonded_atoms_when_clean_eV": -3.52, "largest_move_of_a_slab_atom_Å": 0.15, "wavenumbers_cm-1": "689i 77 107 162 191 296 357 538 631 720 735 789 824 867 898 938 952 989 1008 1040 1093 1145 1187 1226 1270 1342 1439 1554 2962 3011 3049 3100 3120", "structure_Å": "C1 0.00 0.00 1.67; H2 1.06 0.18 1.90; C3 -0.98 0.50 2.66; H4 -1.00 1.53 3.02; C5 -1.84 -0.48 3.03; H6 -2.67 -0.36 3.72; C7 -1.57 -1.71 2.28; H8 -2.69 -1.80 1.51; H9 -1.72 -2.69 2.74; C10 -0.37 -1.47 1.46; H11 0.43 -2.21 1.54; Si(s) -0.38 0.72 -0.08; Si(s) -2.96 -1.87 -0.14; Pt(s) -0.62 -1.62 -0.87"}}, "notes": ["No barrier was sought between the gas and its adsorbed state."], "run_times": ["a search for a fragment's poses with the learned potential PET-MAD (107 atoms): 879 s on 16 vCPUs (Intel Xeon).", "a search for a step's saddles with the learned potential PET-MAD (107 atoms): 1,852 s on 16 vCPUs (Intel Xeon).", "rev-vdW-DF2 search for a saddle and its ends in our DFT code, with the learned potential PET-MAD choosing the steps, 2 runs (107 atoms): 893 to 1,191 s each on 16 vCPUs (AMD EPYC, Intel Xeon).", "rev-vdW-DF2 relaxation of a slab in our DFT code (96 atoms): 43 s on 16 vCPUs (AMD EPYC).", "rev-vdW-DF2 single point on a slab in our DFT code, with a search for lower electronic states, 3 runs (96 to 107 atoms): 25 to 309 s each on 16 vCPUs (AMD EPYC).", "r²SCAN+rVV10 single point on a slab in our DFT code, with a search for lower electronic states, 2 runs (96 to 107 atoms): 137 to 162 s each on 16 vCPUs (AMD EPYC).", "optB88-vdW single point on a slab in our DFT code, with a search for lower electronic states, 2 runs (96 to 107 atoms): 42 to 68 s each on 16 vCPUs (AMD EPYC, Intel Xeon).", "RPBE single point on a slab in our DFT code, with a search for lower electronic states, 2 runs (96 to 107 atoms): 25 to 110 s each on 16 vCPUs (AMD EPYC, Intel Xeon).", "searches for saddles and their ends with a learned potential, and not DFT (107 atoms): 26 s on one shared H100.", "rev-vdW-DF2 force constants of an adsorbate by finite differences in our DFT code, 2 runs (107 atoms): 635 to 1,134 s each on 16 vCPUs (AMD EPYC, Intel Xeon)."]}